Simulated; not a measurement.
{"formula": "Mn3Ir", "space_group": "Pm-3m", "property": "relaxed structure and ground state", "method": {"name": "LAK", "program": "VASP 6.6.1", "in_general": "The crystal is relaxed with density functional theory in VASP, a plane-wave PAW code, using LAK, a meta-GGA functional, with spin. DFT starts from a learned potential's guess (PET-MAD or PET-OMat) where that lies near the starting structure, and from the starting structure too where the guess goes far. A few collinear magnetic orders are tried wherever a moment survives, and the relaxation keeps the starting symmetry unless such an order lowers it. All this is at 0 K, for perfectly ordered crystals, without zero-point energy, spin–orbit coupling, a Hubbard U or long-range dispersion forces. VASP gives the energies, forces and stresses, and our own optimiser moves the atoms and the cell, with the stress corrected for the finite cutoff."}, "caution": "Some of these results are doubtful; see the notes after them.", "structure": {"cell": {"a": 3.92}, "sites": [["Mn", "3c", 0, 0.5, 0.5], ["Ir", "1a", 0, 0, 0]], "relaxed_in": "LAK", "starting_structure": "a calculated one from the Alexandria database", "before_relaxation": {"space_group": "Pm-3m", "cell": {"a": 3.694}, "sites": [["Mn", "3c", 0, 0.5, 0.5], ["Ir", "1a", 0, 0, 0]]}}, "values": {"volume_Å3_per_atom": 15.06, "density_g_per_cm3": 9.84, "formation_energy_eV_per_atom": -0.369, "band_gap_eV": 0.0, "magnetic_order": "antiferromagnetic", "net_spin_moment_μB_per_formula_unit": 0.0, "largest_atomic_spin_moment_μB": 3.97}, "notes_on_the_results": {"notes": ["Relaxed Mn₃Ir: space group Pm-3m, 4 atoms in the primitive cell, 15.06 Å³ per atom, 9.84 g/cm³", "Neighbours: Mn has 8 Mn at 2.77 Å and 4 Ir at 2.77 Å [cuboctahedron]. Ir has 12 Mn at 2.77 Å [cuboctahedron]. The shortest Ir–Ir distance is 3.92 Å.", "Formation energy: −0.369 eV per atom, from antiferromagnetic δ-Mn (space group Im-3m, not its usual form) and fcc Ir (space group Fm-3m).", "Magnetism: antiferromagnetic, with no net moment. Spins are opposed in 1/3 of the Mn–Mn pairs at 2.77 Å and in 1/3 at 3.92 Å. The spins form (100) layers 2.0 Å apart, two up and two down. The moments within atomic spheres, whose radii are about 0.4 of each atom's shortest bond and so grow with it, are Mn ±3.97 and ±3.93; Ir ±0.23 μB.", "This is the lowest state found from six collinear starts. On the structure relaxed from parallel spins, rougher runs with fewer k-points give the states these energies in meV per Mn, by the share of Mn–Mn pairs that are opposed: this order (1/3 at 2.82 Å and 1/3 at 3.99 Å), −240; 2/3 at 2.82 Å and none at 3.99 Å, −216; 2/3 at 2.82 Å and 1/3 at 3.99 Å, −182; half at 2.82 Å and all at 3.99 Å, −75; parallel, 0. With each relaxed and with the full k-points, this state lies 267 meV per Mn below parallel spins.", "By our own fit to the orders' energies, the couplings compete. So a non-collinear order, which this search leaves out, may be lower.", "This order strains the crystal by up to 1.7% and shifts atoms by up to 0.02 Å, which is averaged out in the structure above.", "Band gap (LAK): none, so it is a metal. The density of states at the Fermi level, averaged over about 0.1 eV, is 0.35 per eV per atom."], "on_the_method": {"caveats": ["By our own fit to the orders' energies, the couplings compete. So a non-collinear order, which this search leaves out, may be lower."]}}, "run_times": {"this_calculation": ["VASP, LAK single point, 9 runs (spin-polarised, light settings): from 34 s (4 atoms, 5×5×5 k-mesh) to 8.0 min (8 atoms, 6×6×6 k-mesh) on 4 vCPUs, summing to 31 min.", "VASP, LAK single point (8 atoms, 1,024 k-points, spin-polarised): 12 min on 16 vCPUs (AMD EPYC).", "The learned potential PET-OMat, finite-difference Hessian to precondition DFT's relaxation, 8 runs: from 7 s (4 atoms) to 9 s (8 atoms) on 4 vCPUs (Intel Xeon), summing to 63 s.", "VASP, LAK relaxation, 2 runs (4 atoms, 500 k-points, spin-polarised): 2.6 min (2 steps) and 6.6 min (5 steps) on 4 vCPUs (Intel Xeon).", "VASP, LAK relaxation, 6 runs (spin-polarised): from 3.1 min (4 atoms, 2,048 k-points, 2 steps) to 31 min (8 atoms, 6×6×6 k-mesh, 6 steps) on 16 vCPUs, summing to 1.9 h.", "VASP, LAK single point with band energies (8 atoms, 1,024 k-points, bands at 121 k-points, spin-polarised): 12 min on 16 vCPUs (AMD EPYC).", "Together these used 40 vCPU-hours."]}}